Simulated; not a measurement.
{"formula": "CsSc(SeO3)2", "space_group": "Pnma", "property": "relaxed structure and ground state", "method": {"name": "LDA", "program": "dft", "in_general": "The crystal is relaxed with density functional theory in a plane-wave PAW code, using LDA, the local density approximation, with spin. DFT starts from a learned potential's guess (PET-MAD or PET-OMat) where that lies near the starting structure, and from the starting structure too where the guess goes far. A few collinear magnetic orders are tried wherever a moment survives, and the relaxation keeps the starting symmetry unless such an order lowers it. All this is at 0 K, for perfectly ordered crystals, without zero-point energy, spin–orbit coupling, a Hubbard U or long-range dispersion forces.", "caveats": ["Its PAW files were made for PBE, and in tests two programs' LDA formation energies typically differed by 0.01 eV per atom, and by 0.02 in oxides."]}, "structure": {"cell": {"a": 17.157, "b": 5.566, "c": 6.726}, "sites": [["Cs", "4c", 0.1081, 0.25, 0.1365], ["Sc", "4c", 0.3715, 0.25, 0.1661], ["Se", "4c", 0.0296, 0.25, 0.6128], ["Se", "4c", 0.2529, 0.25, 0.6199], ["O", "4c", 0.322, 0.25, 0.4399], ["O", "4c", 0.4304, 0.25, 0.8894], ["O", "8d", 0.0483, 0.0116, 0.7641], ["O", "8d", 0.1973, 0.0148, 0.545]], "relaxed_in": "LDA", "starting_structure": "a measured one from the Crystallography Open Database", "before_relaxation": {"space_group": "Pnma", "cell": {"a": 17.48, "b": 5.604, "c": 6.992}, "sites": [["Cs", "4c", 0.1062, 0.25, 0.1306], ["Sc", "4c", 0.3698, 0.25, 0.1471], ["Se", "4c", 0.0311, 0.25, 0.6101], ["Se", "4c", 0.2518, 0.25, 0.5848], ["O", "4c", 0.3151, 0.25, 0.407], ["O", "4c", 0.4344, 0.25, 0.8851], ["O", "8d", 0.0524, 0.0128, 0.7529], ["O", "8d", 0.1965, 0.0184, 0.5241]]}}, "values": {"volume_Å3_per_atom": 16.06, "density_g_per_cm3": 4.47, "formation_energy_eV_per_atom": -2.022, "band_gap_eV": 4.21, "least_direct_gap_eV": 4.27, "magnetic_order": "none"}, "measured": ["Measured at 298 K: a = 17.480 Å, b = 5.604 Å and c = 6.992 Å (Song and Ok, Inorganic Chemistry, 2015; COD 4342921). The relaxed volume is 6.2% smaller. In the measured cell, the relaxed fractional coordinates put every atom within 0.26 Å of its measured place."], "notes_on_the_results": {"notes": ["Relaxed CsSc(SeO₃)₂: space group Pnma, 40 atoms in the primitive cell, 16.06 Å³ per atom, 4.47 g/cm³", "Neighbours: Cs has 12 O at 3.01 to 3.70 Å and 4 Se (1 at 3.48, 2 at 3.67 and 1 at 3.77 Å) [3 more Se at 4.02 to 4.09 Å]. Sc has 6 O at 2.03 to 2.12 Å [ScO₆ octahedron, angles 86 to 97°]. Se1 has 3 O at 1.70 Å and 1 Cs at 3.48 Å. Se2 has 3 O (1 at 1.69 and 2 at 1.70 Å) and 2 Cs at 3.67 Å. O1, O2 and O3 have 1 Se at 1.69 to 1.70 Å, 1 Sc at 2.03 to 2.12 Å (Se–O–Sc 118 to 160°) and 2 Cs at 3.01 to 3.33 Å. O4 has 1 Se at 1.70 Å, 1 Sc at 2.06 Å (Se–O–Sc 139°) and 2 Cs at 3.41 and 3.70 Å.", "Formation energy: −2.022 eV per atom, from bcc Cs (space group Im-3m), hcp Sc (space group P6_3/mmc), trigonal Se (space group P3_121) and O₂ molecules.", "Magnetism: no moments survive from a start with parallel spins.", "Band gap (LDA): 4.21 eV, indirect, from a point near k = (0, 0.23, 0.22) to the zone-boundary point k = (0, 0.5, 0.5). The least direct gap is 4.27 eV, at a point near k = (0.08, 0.46, 0.43). Here k is in the reciprocal axes of the conventional cell."]}, "run_times": {"this_calculation": ["The learned potential PET-MAD, first guess at the structure, which DFT may not use (40 atoms): 14 s on 4 vCPUs (AMD EPYC).", "LDA single point (40 atoms, 16 k-points, spin-polarised): 94 s on 4 vCPUs (Intel Xeon).", "LDA single point (40 atoms, 72 k-points): 15 s on 16 vCPUs (AMD EPYC).", "LDA relaxation (40 atoms, 16 k-points, 8 steps): 61 s on 16 vCPUs (Intel Xeon).", "LDA single point with band energies, 3 runs (40 atoms, 18 k-points): from 17 s (bands at 35 k-points) to 21 s (bands at 16 k-points) on 16 vCPUs, summing to 55 s.", "Together these used 42 vCPU-minutes."]}}